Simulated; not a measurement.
{"formula": "C3H7CdCl2NO2", "space_group": "Pna2_1", "property": "refractive index and optical absorption", "method": {"name": "r²SCAN+rVV10 by independent particles, moved to HSE06's gap, without excitons, local fields, phonons or spin–orbit coupling", "program": "dft", "known_error": "In our tests on 54 crystals with direct gaps over 1.2 eV, it missed the refractive index measured below the gap by 3% on average, while Abbe numbers were about a quarter too high, and absorption near the edge was often only half the measured."}, "notes": ["Local fields would lower the index and the absorption most for light polarised perpendicular to its chains.", "The remaining notes are on the crystal's structure and ground state.", "The gap in r²SCAN+rVV10 is typically 20 to 30% too narrow, by our tests."], "values": {"refractive_index_at_long_wavelengths": 1.71, "electronic_permittivity": 2.94, "refractive_index_at_589_nm": 1.74, "refractive_index_at_589_nm_by_polarisation": {"along a": 1.78, "along b": 1.72, "along c": 1.7}, "birefringence_at_long_wavelengths": 0.075, "birefringence_at_589_nm": 0.081, "abbe_number": 47, "onset_of_direct_absorption_at_1_per_μm_eV": 6.15, "onset_above_band_gap_eV": 0.34, "onset_of_direct_absorption_at_10_per_μm_eV": 6.4, "direct_absorption_at_589_nm_per_μm": 0, "efficiency_of_an_ideal_solar_cell_0.5_μm_thick_by_direct_absorption_percent": 0.0}, "structure": {"cell": {"a": 6.87, "b": 13.218, "c": 7.456}, "sites": [["N", "4a", 0.163, 0.0266, 0], ["H", "4a", 0.0398, 0.4025, 0.0733], ["H", "4a", 0.021, 0.0322, 0.9581], ["H", "4a", 0.0998, 0.3791, 0.8512], ["H", "4a", 0.1681, 0.0474, 0.1328], ["H", "4a", 0.2056, 0.9519, 0.9934], ["H", "4a", 0.231, 0.5667, 0.2488], ["H", "4a", 0.2415, 0.6674, 0.4042], ["Cd", "4a", 0.1759, 0.2257, 0.4244], ["C", "4a", 0.0103, 0.428, 0.9359], ["C", "4a", 0.0794, 0.5365, 0.9207], ["C", "4a", 0.2022, 0.5883, 0.3874], ["O", "4a", 0.0437, 0.3944, 0.4379], ["O", "4a", 0.2394, 0.0533, 0.3958], ["Cl", "4a", 0.0994, 0.8037, 0.6841], ["Cl", "4a", 0.0877, 0.8056, 0.166]], "relaxed_in": "r²SCAN+rVV10", "starting_structure": "a measured one from the Crystallography Open Database"}, "ground_state": {"method": "r²SCAN+rVV10", "program": "dft", "energy_above_hull_meV_per_atom": 87, "magnetic_order": "none"}, "notes_on_the_results": {"notes": ["Every transition is moved up by 0.88 eV, which makes the least direct gap 5.80 eV, as in HSE06. That is also its band gap.", "The transition across r²SCAN+rVV10's least direct gap, at Γ, is forbidden or nearly so: its Kane energy 2|p|²/m is under 0.01 eV. The first transition at that point whose mean Kane energy is 1 eV or more lies 0.36 eV higher.", "Direct absorption that is under 1 per μm, but can still matter in a thick piece, begins at the least direct gap of 5.80 eV.", "Some polarisation reaches 1 per μm at 6.12 eV, and at 6.29 eV all of them do, a spread of 0.17 eV. By axis, it is first reached at 6.12 eV along a, 6.17 eV along b and 6.29 eV along c.", "Up to 13 eV, the mean ε₂, smoothed by 0.1 eV, has peaks of 2.6 at 8.0 eV, 2.8 at 9.4 eV, 3.0 at 10.3 eV and 3.3 at 11.8 eV.", "The onsets share the error of HSE06's gap. In our tests on crystals other than halides to which it gave 4 to 6 eV, HSE06 missed 14 measured band gaps by 0.4 eV on average, nearly always too narrow, and 28 edges of absorption by as much, either way.", "The remaining notes are on the crystal's structure and ground state.", "Its volume ends 5% smaller and its cell's c ends 6% shorter than in the measured structure from which it began. The calculation leaves out thermal and zero-point expansion."]}, "run_times": {"this_property": ["HSE06 single point with band energies (64 atoms, 8 k-points, bands at 4 k-points): 50 s on 16 vCPUs (AMD EPYC).", "r²SCAN+rVV10 single point with independent-particle optics (64 atoms, 36 k-points, 18-point k-mesh for the optics, 300 bands, k·p interpolation between the k-points): 53 s on 16 vCPUs (AMD EPYC).", "r²SCAN+rVV10 single point with independent-particle optics (64 atoms, 36 k-points, 1 k-point for the optics, 107 empty bands): 47 s on 16 vCPUs (AMD EPYC).", "Together these used 40 vCPU-minutes."]}}